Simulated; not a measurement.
{"formula": "In2O3", "space_group": "Pnma", "property": "relaxed structure and formation energy", "method": {"name": "r²SCAN", "program": "dft", "known_error": "On oxides and halides in our tests, it missed measured formation enthalpies by 0.07 eV per atom and volumes by 1% on average. Its competing phases and elements may have used any of our builds. Put on one zero, their energies agreed within 0.13 meV per atom in nine of ten, but about one magnetic run in fifty ended in another state."}, "notes": ["The hull is built from a list of measured and predicted phases of these elements, in the same method. Most of those were relaxed by a learned potential and then loosely by DFT, which in a few left the potential's cell as it was.", "A label such as In1 counts that element's sites, in the structure's order.", "The formation energy is relative to tetragonal In and O₂ molecules.", "The gap of an oxide of Zn, Cd, In or tetravalent Sn in r²SCAN is often half the real one."], "structure": {"cell": {"a": 5.733, "b": 3.162, "c": 13.083}, "sites": [["In", "4c", 0.2022, 0.25, 0.1863], ["In", "4c", 0.2607, 0.25, 0.9465], ["O", "4c", 0.0181, 0.25, 0.4078], ["O", "4c", 0.1505, 0.25, 0.7766], ["O", "4c", 0.3802, 0.25, 0.5669]], "relaxed_in": "r²SCAN", "before_relaxation": {"source": "a calculated one from the Open Quantum Materials Database", "space_group": "Pnma", "cell": {"a": 5.775, "b": 3.167, "c": 12.714}, "sites": [["In", "4c", 0.1808, 0.25, 0.1925], ["In", "4c", 0.2647, 0.25, 0.9494], ["O", "4c", 0.0175, 0.25, 0.4002], ["O", "4c", 0.1433, 0.25, 0.7786], ["O", "4c", 0.3761, 0.25, 0.5654]]}}, "values": {"formation_energy_eV_per_atom": -1.628, "energy_above_hull_meV_per_atom": 223, "cohesive_energy_eV_per_atom": 4.29, "band_gap_eV": 0.9, "gap_is_direct": false, "least_direct_gap_eV": 0.93, "density_g_per_cm3": 7.78, "volume_Å3_per_atom": 11.86, "magnetic_order": "none", "dimensions_of_bonding": 3, "is_polar": false, "nearest_neighbours_Å": {"In–O": 2.09}, "neighbours": {"In1": "7 O (5 at 2.15 to 2.27 and 2 at 2.61 Å) [1 more O at 3.08 Å]", "In2": "7 O at 2.09 to 2.41 Å", "O1": "4 In (2 at 2.09, 1 at 2.19 and 1 at 2.41 Å)", "O2": "5 In (2 at 2.15, 1 at 2.31 and 2 at 2.61 Å)", "O3": "5 In (1 at 2.19, 2 at 2.27 and 2 at 2.37 Å)"}, "shortest_distances_of_other_pairs_Å": {"In–In": 3.16}, "lowest_mixture_of_other_formulas": [{"formula": "InO2", "space_group": "Pnnm", "share_of_atoms": 0.6, "formation_energy_eV_per_atom": -1.188, "structure_is_from": "the Materials Project"}, {"formula": "InO", "space_group": "I4/mmm", "share_of_atoms": 0.4, "formation_energy_eV_per_atom": -1.547, "structure_is_from": "Alexandria"}], "energy_above_that_mixture_meV_per_atom": -296}, "measured": ["Measured on In2O3 (Ia-3): band gap 2.6 eV.", "Measured on In2O3 (cubic, Ia-3): band gap 2.8 eV (direct).", "Measured on In2O3 (Ia-3): band gap 2.8 eV (indirect).", "Measured on In2O3 (Ia-3): band gap 2.7 eV.", "Measured on In2O3 (cubic, Ia-3): band gap 2.8 eV.", "Measured on In2O3 (Ia-3): cohesive energy 4.46 eV per atom (heats of formation).", "Measured on In2O3 (cubic, Ia-3): cohesive energy 2152 kJ/mol (atomization energy at 0 K).", "Measured on In2O3 (cubic, Ia-3): cohesive energy 4.4626 eV per atom (0 K).", "Measured on In2O3 (phase not stated): density 7.179 g/cm³ (cubic).", "Measured on In2O3 (D5_3, Ia-3): density 7.179 g/cm³.", "Measured on In2O3 (Ia-3): density 7.2 g/cm³.", "Measured on In2O3 (bixbyite, Ia-3): formation enthalpy -926 kJ/mol.", "Measured on In2O3 (cubic, Ia-3): formation enthalpy -925.79 kJ/mol (298.15 K).", "Measured on In2O3 (Ia-3): formation enthalpy -927.4 kJ/mol (298 K).", "Measured on In2O3 (R-3c): volume 12.61 Å³/atom (diffraction)."], "notes_on_the_results": {"notes": ["DFT reaches this structure both by itself and after a learned potential has taken the relaxation's first steps. No distortion of lower symmetry was looked for, except any that an order of spins or orbitals brings, so the crystal may be unstable against one.", "Through its 7 O, In1 shares faces with 3 In, edges with 4 In, and corners with 10 In. Through its 7 O, In2 shares a face with 1 In, edges with 8 In, and corners with 6 In.", "The crystal lies 223 meV per atom above another structure of this formula, a measured one (COD 2310009) in space group Ia-3. That structure has a formation energy of −1.851 eV per atom and 13.1 Å³ per atom, and is listed with 40 atoms in its primitive cell. On its own mesh of k-points, that structure's gap is 1.7 eV in r²SCAN.", "No moments survive from a start with parallel spins.", "The band gap is indirect, from the zone-boundary point k = (0, 0.5, 0) to Γ. The least direct gap lies at Γ. Here k is in the reciprocal axes of the conventional cell."]}, "run_times": {"relaxation_and_ground_state": ["r²SCAN single point, 2 runs (20 atoms, 40 k-points, spin-polarised): 3 s each on one H100 GPU.", "r²SCAN single point (20 atoms, 160 k-points): 19 s on 4 vCPUs (Intel Xeon 6975P-C).", "r²SCAN relaxation, 2 runs (20 atoms, 6 steps): 27 s (40 k-points) and 34 s (84 k-points) on 4 vCPUs (Intel Xeon).", "r²SCAN single point with band energies, 3 runs (20 atoms, 100 k-points): from 11 s (bands at 7 k-points) to 30 s (bands at 126 k-points) on 4 vCPUs (Intel Xeon 6975P-C), summing to 60 s.", "Together these used 9.3 vCPU-minutes and 5 s of an H100."]}}